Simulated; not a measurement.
{"formula": "SrCaF4", "space_group": "R-3m", "property": "doping limits", "method": {"name": "r²SCAN supercells of the charged native defects, at one k-point, corrected for their size, and set against HSE06's band edges", "program": "VASP 6.6.1, with our DFT code for the band edges and the permittivity, and pydefect 0.10.1 for the correction", "known_error": "Where two crystals' limits differed by 0.75 eV or more, the one with the lower value had reached the higher measured carrier density in 26 of 26 p-type pairs, mostly against three oxides, and 36 of 47 n-type ones, and in wide gaps the limits can be too hopeful by 0.7 eV or more."}, "notes": ["The limits are from vacancies of Sr, Ca and F; interstitial Sr, Ca and F; the antisites F on Sr, F on Ca, Sr on F and Ca on F. Net charges are in brackets, with any spin. With its electrons paired, each is taken at its usual charges, or, if it has none, at growing charges of both signs, up to one that is too great for it, and beyond 4 only as far as its ions' full charges lead. Unpaired electrons are tried where one of those states has a level for them. A listed state needn't be the defect's stable one anywhere in the gap, and at a high charge may include carriers that the host traps beside it. The supercell has 66 atoms, and its images lie 10.5 Å apart. There, at one mean-value k-point, away from Γ, VASP relaxed 78 defect structures with PBEsol, and then, with r²SCAN, each defect's best at each charge that it held. A relaxation stops, often at its first step in the second functional, once it is predicted to gain under 4 meV more in the first or 8 meV in the second, and that gain is counted. One that runs out of steps may have up to 50 meV left. The size correction (after Kumagai and Oba) uses a static permittivity of 6.8 to 7.6 by axis.", "A limit is the Fermi level at which the first of these native defects costs nothing, and says nothing of whether a dopant dissolves or is shallow. The growth may be as rich in F as the element is at 0 K, and isn't limited by the hot gas.", "The remaining notes are on the crystal's structure and ground state.", "The gap of a halide in r²SCAN is typically 25 to 35% too narrow, by our tests."], "caution": "Some of these results are doubtful; see the notes after them.", "values": {"host_band_gap_eV": 9.04, "p_type_limit_above_valence_band_eV": 0.58, "n_type_limit_below_conduction_band_eV": null, "growth_for_these_limits": "the best for each doping", "are_only_lower_bounds": true}, "structure": {"cell": {"a": 3.979, "c": 19.408}, "sites": [["Sr", "3a", 0, 0, 0], ["Ca", "3b", 0, 0, 0.5], ["F", "6c", 0, 0, 0.1292], ["F", "6c", 0, 0, 0.3794]], "relaxed_in": "r²SCAN", "starting_structure": "a calculated one from the Alexandria database"}, "ground_state": {"method": "r²SCAN", "program": "our DFT code", "energy_above_hull_meV_per_atom": 15, "magnetic_order": "none"}, "notes_on_the_results": {"notes": ["Aligned by the mean electrostatic potential, HSE06's valence-band top lies 1.04 eV below r²SCAN's, and its conduction-band bottom 0.37 eV above r²SCAN's, whose gap is 7.62 eV with the supercell's settings. The chemical potentials are bounded by the crystal's competing phases, calculated in our DFT code with r²SCAN at 0 K. Any lower form of its own formula is ignored. These energies put the crystal 15 meV per atom above its competing phases of other formulas, which is within the functional's error, so it is taken as level with them, which narrows the chemical potentials' range or fixes them.", "p-type limit: 0.58 eV, counted from the valence-band top into the gap. With the Fermi level there, the F vacancy (+) costs nothing. This is with chemical potentials, counted from the elements at 0 K, of −12.72 eV for Sr, −12.73 eV for Ca and 0.00 eV for F, in equilibrium with F₂, solid CaF₂ from the Materials Project and solid SrF₂ from the Materials Project.", "In that growth, with the Fermi level at the valence-band top, the formation energies, in the order in which the donors would pin it, are −0.58 eV for the F vacancy (+), −0.38 eV for interstitial F (+), 1.43 eV for Ca on F (3+), 1.33 eV for interstitial Ca (2+), 2.51 eV for Sr on F (3+), 2.29 eV for interstitial Sr (2+), 8.01 eV for Ca on F (2+, spin 1/2), 8.79 eV for Sr on F (2+, spin 1/2), 9.38 eV for interstitial Ca (+, spin 1/2), 10.21 eV for interstitial Sr (+, spin 1/2), 15.10 eV for Ca on F (+) and 15.92 eV for Sr on F (+). Around the F vacancy (+), its 3 nearest Ca (at first 2.41 Å away) move about 0.2 Å outwards, its nearest Sr (at first 2.51 Å away) moves about 0.15 Å outwards, and its 6 nearest F (at first 2.72 to 2.81 Å away) move about 0.25 Å inwards.", "n-type limit: not settled, since the whole cell rearranged around one form of F on Sr (3−), which might pin first. The structures that did settle put it at 0.18 eV or more, counted from the conduction-band bottom into the gap. With the Fermi level at that value, interstitial F (−) costs nothing. This is with chemical potentials, counted from the elements at 0 K, of 0.00 eV for Sr, −0.01 eV for Ca and −6.36 eV for F, in equilibrium with elemental Sr, solid CaF₂ from the Materials Project and solid SrF₂ from the Materials Project.", "In that growth, with the Fermi level at the conduction-band bottom, the formation energies, in the order in which the acceptors would pin it, are −0.18 eV for interstitial F (−), −0.11 eV for the F vacancy (−), 0.07 eV for the Sr vacancy (2−), 0.68 eV for F on Sr (3−), 0.45 eV for the Ca vacancy (2−), 1.06 eV for F on Ca (3−), 5.54 eV for Sr on F (3−, spin 1), 6.22 eV for Ca on F (3−, spin 1), 4.82 eV for Sr on F (2−, spin 1/2), 5.09 eV for Ca on F (2−, spin 1/2), 6.63 eV for F on Sr (2−, spin 1/2), 7.14 eV for F on Ca (2−, spin 1/2), 4.66 eV for Ca on F (−, spin 1), 5.11 eV for Sr on F (−, spin 1), 7.20 eV for the Sr vacancy (−, spin 1/2), 7.43 eV for the Ca vacancy (−, spin 1/2), 13.97 eV for F on Sr (−) and 14.43 eV for F on Ca (−). Where a defect costs more at a greater charge, by these energies it never takes that charge with the Fermi level in the gap. For a lower form of Sr on F (3−, spin 1), Sr on F (4−), a lower form of Ca on F (−, spin 1) and a lower form of Ca on F (3−, spin 1) there is only a rough estimate from PBEsol, by which each would pin the Fermi level later. Interstitial F (−) has 8 F at 2.55 to 2.65 Å, 3 Sr at 2.60 Å and 3 Ca at 2.76 Å.", "HSE06 often falls short in a gap this wide. DD-RSH-CAM, a hybrid whose exact exchange follows the crystal's screening in r²SCAN, puts the band edges 13.0 eV apart, by our DFT code and without spin–orbit coupling. With its edges in place of HSE06's, the same defects would give a p-type limit of 3.53 eV. That can't be trusted across so large a difference, but the limits from HSE06 are probably too hopeful.", "F on Sr (+) and F on Ca (+) are left out, since each doesn't hold that charge here, and takes electrons from the valence band or from distant atoms. Whether a defect holds a charge was tested only in PBEsol or r²SCAN, so a state that is left out might be held with the Fermi level between r²SCAN's band edge and HSE06's. The p-type limit lies beyond r²SCAN's own band edge, so such a state could pin the Fermi level sooner. A hole or an electron in a wide orbital that is made of a band's own states is taken to move with that band's edge from r²SCAN to HSE06. The formation energies above include that change, which is 0.37 eV for Ca on F (3−, spin 1).", "A self-trapped hole in the perfect crystal, which isn't counted here, costs nothing with the Fermi level 2.08 eV above the valence-band top, so by this method it pins the Fermi level there first.", "Another form of this crystal is 1 meV per atom lower, so this one may be unstable to a distortion that this supercell can't hold."]}, "run_times": {"this_property": ["Our DFT code, r²SCAN single point (6 atoms, 108 k-points): 5 s on 4 vCPUs (Intel Xeon).", "Our DFT code, HSE06 single point with band energies (6 atoms, 64 k-points, bands at 1 k-point): 9 s on 16 vCPUs (AMD EPYC).", "Our DFT code, r²SCAN single point with band energies (6 atoms, 256 k-points, bands at 4 k-points): 8 s on 4 vCPUs (Intel Xeon).", "Our DFT code, r²SCAN DFPT Γ-point phonons, permittivity and Born charges with their ground state (6 atoms, 108 k-points, further k-points of its own for the field's response): 30 s on 4 vCPUs (Intel Xeon).", "pydefect, finite-size charge corrections, 112 runs: 1 to 3 s each on 4 vCPUs, summing to 5.0 min.", "Our DFT code, r²SCAN DFPT permittivity and Born charges with their ground state (6 atoms, 108 k-points, further k-points of its own for the field's response): 12 s on 4 vCPUs (AMD EPYC).", "Our DFT code, RPA@r²SCAN dielectric matrix at one q-point with its ground state (6 atoms, 4 k-points, 796 empty bands, 150 eV screening cutoff): 12 s on 4 vCPUs (Intel Xeon).", "Our DFT code, DD-RSH-CAM single point (6 atoms, 64 k-points): 6 s on 16 vCPUs (AMD EPYC).", "Our DFT code, DD-RSH-CAM's screened stand-in single point with band energies (6 atoms, 64 k-points, bands at 1 k-point): 15 s on 16 vCPUs (Intel Xeon).", "Its runs, timed or not, include those on the perfect crystal, and any on an element, but not those behind its hull of competing phases."]}}